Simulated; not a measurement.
{"reaction": "IrCp(C2H4)(CO) → IrCp(C2H4) + CO", "what": "Loss of CO from carbonyl(cyclopentadienyl)(ethylene)iridium as a neutral molecule, in the gas", "ligands": {"Cp": "cyclopentadienyl", "C2H4": "ethylene", "CO": "carbonyl"}, "about": "Each species is calculated as one uncharged molecule in vacuum, in its lowest form found, whatever its form in a real solid, liquid or vapour. Molecules are chosen to fill series, and some have never been made.", "series": ["Loss of CO from MCp(C2H4)(CO) as a neutral molecule, in the gas", "Loss of CO from IrCp(CO)Z (Z neutral) as a neutral molecule, in the gas"], "method": {"program": "The DFT code, in Gaussian basis sets, with all electrons and scalar relativity (X2C).", "structures": "Shapes, conformers and spins were searched with the learned potential OrbMol-v2. The lowest few of each spin were then relaxed in PBE0-D3(BJ), which also gave the harmonic vibrations. That used x2c-TZVPPall on C and H, and the energies' basis on other atoms.", "energies": "Single points on those structures, each with a search for lower electronic states, in x2c-TZVPPall (quadruple zeta from K on) with added diffuse functions, and with no counterpoise correction. Open shells are unrestricted, and so is a singlet where that lowers it. Each species has the spin that is lowest in ωB97M-V, which is the main method. ωB97M(2) is a double hybrid. Its second-order term can fail badly for a partly filled d shell, above all in the first row.", "CCSD(T)": "On restricted Hartree–Fock orbitals, in x2c-TZVPPall, plus MP2's change on going to x2c-QZVPPall with added diffuse functions. Hf to Hg instead have cc-pwCVTZ-PP and cc-pwCVQZ-PP, with core potentials. The valence is correlated, with any shells just under it, and the rest is frozen. It isn't extrapolated to a complete basis.", "thermal_terms": "An ideal gas at 1 bar, of rigid rotors with PBE0-D3(BJ)'s unscaled harmonic vibrations. The entropy of modes under about 100 cm⁻¹ is damped by Grimme's formula. Only one conformer counts, so entropies and free energies of floppy molecules are rough. All the methods share these terms, and the spin–orbit shift.", "charges_and_bond_orders": "Intrinsic charges and spin populations come from the DFT code's own form of intrinsic atomic orbitals, and bond orders are Wiberg–Mayer indices in similar orbitals.", "spin_orbit_coupling": "Its shift is that of self-consistent two-component PBE0, in a triple-zeta basis with spin–orbit core potentials on heavy atoms. A light degenerate radical has its first-order lowering instead, and a free F, Cl or Br atom has its hydride's shift plus that lowering (an atom's from the DFT code's built-in PBE atom)."}, "check_against_measurements": "This reaction counts as unchecked, as the check had too few cases like it. On 25 measured binding enthalpies of neutral ligands (mostly CO on transition metals, and amines and ethers on group 13), ωB97M-V is off by a mean of 13 kJ/mol (12%), and misses the marks that were set beforehand.", "check_of_the_search": "Of 139 random reactions that were searched again, with 2.5 times the effort and other random starts, 0 of 263 species and 2 of 32 saddles came out over 4 kJ/mol lower. The largest fall in a barrier was 41 kJ/mol (13%). The reaction enthalpies moved by a mean of 0.1 kJ/mol (0.04%). That leaves out 1 whose repeat hadn't ended.", "products_less_reactants": {"enthalpy_at_298_K_kJ_per_mol": {"ωB97M-V": 239.3, "PBE0-D3(BJ)": 268.7, "r²SCAN-D4": 281.5, "ωB97M(2)": 257.4, "CCSD(T)": 245.8}, "agreement": "The 5 values agree on its sign. They span 42 kJ/mol, or 18% of ωB97M-V's.", "its_parts_kJ_per_mol": {"ωB97M-V electronic energy": 257.2, "spin–orbit shift": -5.8, "PBE0-D3(BJ) zero-point energy": -16.0, "heating to 298 K": 3.9}, "PBE0-D3(BJ)_entropy_at_298_K_J_per_mol_K": 159, "ωB97M-V_Gibbs_energy_at_1_bar_kJ_per_mol": {"298 K": 192, "500 K": 159, "700 K": 127}, "D3(BJ)_dispersion's_part_of_PBE0's_value_kJ_per_mol": 11.2}, "the_broken_bond_in_PBE0-D3(BJ)": {"ligand": "CO", "distances_Å": {"Ir–C": 1.817}, "bond_order": 1.22, "relaxed_force_constant_N_per_m": 467, "ligand's_intrinsic_charge_e": -0.15, "ligand's_Bader_charge_e": -0.21, "electronic_energy_to_part_the_unrelaxed_fragments_kJ_per_mol": 347, "their_relaxation_afterwards_kJ_per_mol": {"the rest": -56, "the ligand": -4}}, "ceilings_on_the_rate": {"method": "A rough ceiling, as no path was searched: the equilibrium constant, times the rate at which the two products would rejoin if every collision of hard spheres 5 Å across did so, and at most kT/h. A barrier to rejoining, a change of spin or the need to line up makes the real rate lower, perhaps by powers of ten. It's the forward rate alone, in the high-pressure limit, so a small molecule at a reactor's pressure can be far slower, and a surface far faster. The rates aren't checked against measurements, and an error of 10 kJ/mol changes one 8-fold at 300 °C. The methods share their entropies, whose error can be tenfold too, and isn't in the spread.", "200 °C": {"log10_of_the_rate_per_s": {"ωB97M-V": -8.2, "PBE0-D3(BJ)": -11.5, "r²SCAN-D4": -12.9, "ωB97M(2)": -10.2, "CCSD(T)": -8.9}, "spread_across_methods_in_powers_of_ten": 4.7, "in_ωB97M-V": {"set_by": "the products' parting", "ΔH_kJ_per_mol": 239, "log10_of_the_prefactor_of_exp(−ΔH/RT)_per_s": 18.2}}, "300 °C": {"log10_of_the_rate_per_s": {"ωB97M-V": -3.6, "PBE0-D3(BJ)": -6.3, "r²SCAN-D4": -7.5, "ωB97M(2)": -5.3, "CCSD(T)": -4.2}, "spread_across_methods_in_powers_of_ten": 3.8, "in_ωB97M-V": {"set_by": "the products' parting", "ΔH_kJ_per_mol": 239, "log10_of_the_prefactor_of_exp(−ΔH/RT)_per_s": 18.1}}, "400 °C": {"log10_of_the_rate_per_s": {"ωB97M-V": -0.4, "PBE0-D3(BJ)": -2.7, "r²SCAN-D4": -3.7, "ωB97M(2)": -1.8, "CCSD(T)": -0.9}, "spread_across_methods_in_powers_of_ten": 3.3, "in_ωB97M-V": {"set_by": "the products' parting", "ΔH_kJ_per_mol": 238, "log10_of_the_prefactor_of_exp(−ΔH/RT)_per_s": 18.1}}}, "species": [{"species": "IrCp(C2H4)(CO)", "name": "carbonyl(cyclopentadienyl)(ethylene)iridium", "formula": "C8H9IrO", "spin": "singlet", "spins_tried": ["singlet", "triplet"], "starts_relaxed": {"by the learned potential": 38, "by DFT, until clearly higher": 4}, "in_PBE0-D3(BJ)": {"bonds_to_the_centre": [{"ligand": "Cp", "count": 1, "binds": "by 5 of its 5 possible donor atoms", "distances_Å": {"Ir–C": [2.198, 2.257, 2.262, 2.273, 2.279]}, "sum_of_those_bonds'_orders": 1.15, "ligand's_intrinsic_charge_e": -0.37}, {"ligand": "C2H4", "count": 1, "binds": "by 2 of its 2 possible donor atoms", "distances_Å": {"Ir–C": [2.114, 2.114]}, "sum_of_those_bonds'_orders": 1.18, "ligand's_intrinsic_charge_e": -0.24}, {"ligand": "CO", "count": 1, "distances_Å": {"Ir–C": 1.817}, "bond_order": 1.22, "relaxed_force_constant_N_per_m": 467, "ligand's_intrinsic_charge_e": -0.15}], "angles_degrees": {"C–Ir–C2H4": [89], "C–Ir–Cp": [137], "C2H4–Ir–Cp": [134]}, "centre's_charge_e": {"intrinsic": 0.76, "Bader": 0.57}, "dipole_moment_D": 3.0, "highest_filled_level_eV": -5.97, "orbital_gap_eV": 5.65, "zero_point_energy_kJ_per_mol": 389.1, "entropy_at_298_K_J_per_mol_K": 415, "strongest_harmonic_infrared_bands_[cm⁻¹,km/mol]": [[615, 28], [823, 48], [1196, 33], [2078, 953], [3134, 34]], "atoms_Å": "Ir 0.000 0.000 0.000; C 0.778 1.843 0.910; C -0.552 2.141 0.476; C -1.426 1.302 1.211; C -0.650 0.522 2.115; C 0.715 0.869 1.956; H 1.676 2.321 0.552; H -0.835 2.865 -0.269; H -2.497 1.253 1.099; H -1.039 -0.213 2.802; H 1.547 0.475 2.515; C -1.405 -1.269 -0.942; C -0.592 -2.029 -0.044; H -1.278 -1.387 -2.011; H -2.420 -1.020 -0.654; H 0.145 -2.717 -0.440; H -1.007 -2.344 0.908; C 1.174 -0.336 -1.346; O 1.910 -0.562 -2.201"}}, {"species": "IrCp(C2H4)", "name": "(cyclopentadienyl)(ethylene)iridium", "formula": "C7H9Ir", "spin": "singlet", "spins_tried": ["singlet", "triplet"], "starts_relaxed": {"by the learned potential": 54, "by DFT, until clearly higher": 2}, "in_PBE0-D3(BJ)": {"bonds_to_the_centre": [{"ligand": "Cp", "count": 1, "binds": "by 5 of its 5 possible donor atoms", "distances_Å": {"Ir–C": [2.101, 2.106, 2.197, 2.249, 2.25]}, "sum_of_those_bonds'_orders": 1.9, "ligand's_intrinsic_charge_e": -0.23}, {"ligand": "C2H4", "count": 1, "binds": "by 2 of its 2 possible donor atoms", "distances_Å": {"Ir–C": [2.056, 2.056]}, "sum_of_those_bonds'_orders": 1.34, "ligand's_intrinsic_charge_e": -0.43}], "angles_degrees": {"C2H4–Ir–Cp": [158]}, "centre's_charge_e": {"intrinsic": 0.67, "Bader": 0.48}, "dipole_moment_D": 1.53, "highest_filled_level_eV": -5.52, "orbital_gap_eV": 3.47, "zero_point_energy_kJ_per_mol": 359.7, "entropy_at_298_K_J_per_mol_K": 376, "strongest_harmonic_infrared_bands_[cm⁻¹,km/mol]": [[475, 25], [806, 56], [1138, 16], [1154, 46], [3184, 18]], "atoms_Å": "Ir 0.000 0.000 0.000; C 1.138 1.715 0.448; C -0.261 1.909 0.839; C -0.542 1.039 1.919; C 0.623 0.238 2.094; C 1.696 0.725 1.288; H 1.656 2.279 -0.312; H -0.931 2.640 0.413; H -1.477 0.937 2.445; H 0.697 -0.600 2.772; H 2.705 0.348 1.267; C 0.108 -0.636 -1.952; C -1.275 -0.458 -1.546; H 0.477 -1.660 -2.032; H 0.577 0.030 -2.669; H -1.857 -1.359 -1.348; H -1.882 0.347 -1.947"}}, {"species": "CO", "name": "carbon monoxide", "formula": "CO", "smiles": "[C-]#[O+]", "spin": "singlet"}], "run_times": ["search over shapes, conformers and spins, with the learned potential OrbMol-v2, 3 runs (2 to 19 atoms): 11 to 176 s each on 4 vCPUs (AMD EPYC, Intel Xeon).", "PBE0-D3(BJ) relaxations and vibrations, in the DFT code, 2 runs (17 to 19 atoms): 414 to 589 s each on 8 vCPUs (AMD EPYC).", "single points in four functionals, with PBE0's charges and bond orders, in the DFT code, 2 runs (17 to 19 atoms): 235 to 506 s each on 8 vCPUs (AMD EPYC).", "PBE0-D3(BJ) relaxations and vibrations, in the DFT code (2 atoms): 6 s on 4 vCPUs (AMD EPYC).", "single points in four functionals, with PBE0's charges and bond orders, in the DFT code (2 atoms): 9 s on 4 vCPUs (AMD EPYC).", "PBE0 single points without and with spin–orbit coupling, in the DFT code, 2 runs (17 to 19 atoms): 16 to 24 s each on 8 vCPUs (AMD EPYC).", "CCSD(T) in a triple-zeta basis, and MP2 in a quadruple-zeta one, in the DFT code, 2 runs (17 to 19 atoms): 232 to 413 s each on 32 vCPUs (AMD EPYC).", "PBE0 single points without and with spin–orbit coupling, in the DFT code (2 atoms): 3 s on 4 vCPUs (AMD EPYC).", "CCSD(T) in a triple-zeta basis, and MP2 in a quadruple-zeta one, in the DFT code (2 atoms): 3 s on 4 vCPUs (AMD EPYC).", "PBE0-D3(BJ) single points of the two unrelaxed fragments, in the DFT code (17 atoms): 63 s on 8 vCPUs (AMD EPYC)."]}